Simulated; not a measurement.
{"formula": "Ni2(TeO3)Cl2", "space_group": "P2_1/m", "property": "Bader charges", "method": {"name": "r²SCAN+U+rVV10 (U = 2.4 eV on Ni), with Bader's analysis of the density", "program": "our DFT code", "known_error": "In our tests on over 100 crystals, our DFT code's and VASP's mean charges of an element differed by 0.01 e in the median, and by about 0.3 e at most, in perchlorates, where our DFT code's match a calculation with all the electrons."}, "notes": ["A Bader charge is not an oxidation state: in a salt it's usually smaller, and in an alloy it also counts how the atoms share the space.", "Our own script averages the atoms' charges, and gives any maximum of the density on a bond between two like atoms of a non-metal or metalloid to those atoms.", "The values leave out spin–orbit coupling.", "The remaining notes are on the crystal's structure and ground state.", "In our tests on oxides of divalent Mn or Ni, the gap in r²SCAN with a U was mostly too narrow, by up to 1.8 eV.", "r²SCAN+U+rVV10 can choose the wrong magnetic order, or give one to a crystal that really has none."], "structure": {"cell": {"a": 5.025, "b": 6.65, "c": 8.026, "beta": 106.1}, "sites": [["Ni", "2a", 0, 0, 0], ["Ni", "2e", 0.2693, 0.25, 0.8014], ["Te", "2e", 0.6072, 0.25, 0.2583], ["Cl", "2e", 0.1646, 0.25, 0.5013], ["Cl", "2e", 0.7466, 0.25, 0.7937], ["O", "2e", 0.2611, 0.25, 0.0696], ["O", "4f", 0.2381, 0.541, 0.8387]], "relaxed_in": "r²SCAN+U+rVV10 (U = 2.4 eV on Ni)", "starting_structure": "a calculated one from the Open Quantum Materials Database"}, "values": {"mean_charges_e": {"Ni": 1.3, "Te": 2.38, "Cl": -0.65, "O": -1.23}, "mean_basin_volumes_Å3": {"Ni": 9.4, "Te": 19.5, "Cl": 26.5, "O": 12.5}}, "ground_state": {"method": "r²SCAN+U+rVV10", "program": "our DFT code", "energy_above_hull_meV_per_atom": 18, "magnetic_order": "antiferromagnetic"}, "run_times": {"this_property": ["Our DFT code, r²SCAN+U+rVV10 single point with Bader charges (32 atoms, 72 k-points, spin-polarised): 1.8 min on 16 vCPUs (Intel Xeon)."]}}